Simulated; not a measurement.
{"formula": "Lu4Zr3O12", "space_group": "P1", "property": "band gap's change with temperature", "method": {"name": "the non-adiabatic theory of Allen, Heine and Cardona, with r²SCAN's electrons and harmonic phonons from displaced atoms in a supercell, and a learned potential's thermal expansion", "program": "VASP 6.6.1, with our DFT code for the Born charges, the electronic permittivity and the expansion's effect on the gap; UPET 0.3.1 for the learned potentials; phonopy 4.13.0 to test the phonons; and our own scripts for the force constants, the longest polar waves, Fröhlich's estimate and the expansion", "known_error": "In our tests on tetrahedral group IV, III–V and II–VI semiconductors, 12 slopes near 300 K were typically 12% off measurement, mostly too gentle, and 15 zero-point shifts 40% off (most against the values in Miglio et al., arXiv:2011.12765), mostly too large in size, but other crystals may err far more: in LiH the method missed nearly all of the gap's measured fall from 0 to 300 K."}, "notes": ["Each shift, and each change of the cell, is from the static crystal, whose atoms are at rest. A band edge's shift is positive upward in energy. The edges' wave vectors are the ground state's, and a real or warm crystal may order its valleys otherwise. Excitons, spin–orbit coupling and the phonons' anharmonicity are left out.", "The thermal expansion is by the quasi-harmonic approximation to first order, in the learned potential PET-MAD, on a structure that the potential relaxed and DFT didn't. Its strains are put on the cell that is given, and DFT gives their effect on the gap.", "Such potentials' expansions are typically 10 to 20% off measurement, and sometimes far more, and they often err on which axis expands more.", "The phonons were calculated in one supercell, of 76 atoms and with one wave vector for its electrons, and interpolated to a mesh of 12×12×12, with a correction for longer polar waves.", "A broadening of the levels by 20 meV leaves the polar phonons' part of the slope unsure by about 20%, and usually too steep.", "The interpolation has the atoms' dipoles but not their quadrupoles, which overstates the piezoelectric coupling to sound, and can steepen the gap's fall by a few hundredths of a meV/K.", "With Lu, spin–orbit coupling can change an edge and its shift.", "Those runs hold the 4f electrons of Lu in the core.", "Fröhlich's binding, αħω, is what the field of the polar phonons alone would give a carrier at its band edge, and is only for comparison. Its mass is the square of the mean of √m over directions and over the edge's bands, a polar phonon's energy from the edge.", "A band edge's k is in the reciprocal vectors of the cell that is given.", "The gap at 300 K is the ground state's gap plus the shift, so it has that gap's error.", "The remaining notes are on the crystal's structure and ground state.", "The gap in r²SCAN is typically 20 to 30% too narrow, by our tests."], "caution": "Some of these results are doubtful; see the notes after them.", "values": {"slope_at_300_K_meV_per_K": -0.79, "zero_point_shift_meV": -804, "shift_at_300_K_meV": -929, "change_from_0_to_300_K_meV": -125, "band_gap_at_300_K_in_r²SCAN_eV": 3.75, "by_vibrations_at_a_fixed_lattice": {"slope_at_300_K_meV_per_K": -0.81, "zero_point_shift_meV": -810, "shift_at_300_K_meV": -940}, "by_thermal_expansion": {"slope_at_300_K_meV_per_K": 0.02, "zero_point_shift_meV": 6, "shift_at_300_K_meV": 12}, "valence_edge_at_a_fixed_lattice": {"at": "a point near k = (0.1, 0.22, 0.38)", "slope_at_300_K_meV_per_K": 0.38, "zero_point_shift_meV": 424, "shift_at_300_K_meV": 487}, "conduction_edge_at_a_fixed_lattice": {"at": "the zone-boundary point k = (−0.5, 0.5, 0.5)", "slope_at_300_K_meV_per_K": -0.43, "zero_point_shift_meV": -386, "shift_at_300_K_meV": -453}, "frohlich_coupling": {"hole": 8.1, "electron": 6.0}, "frohlich_binding_meV": {"hole": 567, "electron": 417}, "frohlich_mass_m_e": {"hole": 9.5, "electron": 5.1}, "mean_electronic_permittivity": 4.3, "mean_static_permittivity": 22.1, "mean_polar_phonon_meV": 70, "mean_phonon_meV": 42, "rms_displacement_along_one_axis_pm": {"O": {"0 K": 5.4, "300 K": 7.7}, "Zr": {"0 K": 3.3, "300 K": 6.2}, "Lu": {"0 K": 3.0, "300 K": 6.5}}, "volume_change_in_a_learned_potential_percent": {"0 K": 0.69, "300 K": 1.19}, "axes_change_at_300_K_in_a_learned_potential_percent": {"a": 0.32, "b": 0.4, "c": 0.45}}, "structure": {"cell": {"a": 6.299, "b": 6.316, "c": 6.323, "alpha": 99.11, "beta": 99.59, "gamma": 99.35}, "sites": [["Lu", "1a", 0, 0, 0], ["Lu", "1a", 0.0888, 0.5499, 0.2497], ["Lu", "1a", 0.5334, 0.2961, 0.1751], ["Lu", "1a", 0.7014, 0.8251, 0.469], ["Zr", "1a", 0.2505, 0.0791, 0.5487], ["Zr", "1a", 0.3924, 0.6916, 0.8607], ["Zr", "1a", 0.7807, 0.3843, 0.7216], ["O", "1a", 0.0733, 0.5954, 0.9026], ["O", "1a", 0.2138, 0.256, 0.2942], ["O", "1a", 0.3155, 0.7618, 0.544], ["O", "1a", 0.3358, 0.0069, 0.9359], ["O", "1a", 0.4482, 0.3698, 0.7642], ["O", "1a", 0.4697, 0.6304, 0.1752], ["O", "1a", 0.5707, 0.1211, 0.4586], ["O", "1a", 0.7136, 0.7542, 0.8036], ["O", "1a", 0.817, 0.5025, 0.442], ["O", "1a", 0.8163, 0.2733, 0.0268], ["O", "1a", 0.9744, 0.125, 0.6782], ["O", "1a", 0.9806, 0.8699, 0.2945]], "relaxed_in": "r²SCAN", "starting_structure": "a guess, made by putting other elements into another crystal's structure, and relaxing or resizing it with learned potentials"}, "ground_state": {"method": "r²SCAN", "program": "our DFT code", "energy_above_hull_meV_per_atom": 0, "band_gap_eV": 4.68, "magnetic_order": "none"}, "notes_on_the_results": {"notes": ["Relaxed again for the vibrations, in the same cell, the atoms move by up to 0.03 Å.", "A second learned potential, PET-OMat, gives its own expansion, likewise of a structure that it relaxed, which moves the gap by +6 meV at 0 K and +11 meV at 300 K, with a slope of +0.021 meV/K.", "Halving that mesh moves the shifts at 0 and 300 K by 8 and 9 meV, and the slope by 0.00 meV/K.", "In the calculation of the vibrations the valence edge lies elsewhere, 0.09 eV further into the gap, which makes that edge's shift less sure.", "A hole couples so strongly that it may well trap itself, which this theory leaves out.", "Another valley lies close to the conduction edge, and may shift differently.", "An electron couples so strongly that it may well trap itself, which this theory leaves out.", "The valence edge's shift was taken 0.09 Å⁻¹ from it, at the nearest point that the sums' meshes hold, which makes it less sure.", "In VASP's runs for the vibrations, the gap between the wave vectors of the ground state's edges is 4.98 eV before any shift."]}, "run_times": {"this_property": ["Our DFT code, r²SCAN single point (19 atoms, 48 k-points): 23 s on 4 vCPUs (AMD EPYC).", "Our DFT code, r²SCAN single point, 7 runs (19 atoms, 180 k-points): 25 to 28 s each on 16 vCPUs (AMD EPYC), summing to 3.1 min.", "Our DFT code, r²SCAN DFPT permittivity and Born charges with their ground state (19 atoms, 48 k-points, further k-points of its own for the field's response): 25 s on 16 vCPUs (AMD EPYC).", "The learned potential PET-MAD, relaxation, and quasi-harmonic phonons in supercells (19-atom unit cell): 5.4 min on 16 vCPUs (AMD EPYC).", "Our DFT code, r²SCAN single point with band energies, 7 runs (19 atoms, 48 k-points, bands at 80 k-points): 16 to 38 s each on 16 vCPUs, summing to 2.5 min.", "The learned potential PET-OMat, relaxation, and quasi-harmonic phonons in supercells (19-atom unit cell): 2.7 min on 16 vCPUs (Intel Xeon).", "Our DFT code, r²SCAN single point with band energies, 3 runs (19 atoms, 48 k-points): from 11 s to 17 s (both of those: bands at 30 k-points) on 16 vCPUs (AMD EPYC), summing to 43 s."]}}